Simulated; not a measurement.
{"subject": "Segregation of B to the coincidence interface of Ir(111) with Ta-terminated WC-type TaN(0001)", "series": ["Guests at the coincidence interface of Ir(111) with Ta-terminated WC-type TaN(0001), in which the guest changes", "B at the interfaces of Ir (fcc), in which the other material or the faces that meet changes"], "method": "Plane-wave PAW r²SCAN, at a cutoff of 570 eV, with no spin–orbit coupling, zero-point energy or entropy. The periodic cell has 187 sites and one guest for every 1.02 nm² of the interface, 10.9 Å from its images. Its size is fixed, and its second interface, whose atoms are held, is 13.4 Å away across the Ir. The learned potential PET-MAD proposed forms at the interface from 72 starts. r²SCAN relaxed 7 of those forms, mostly the likeliest to be lowest. The perfect crystal, in a cell of 108 sites, was searched likewise. The starts had the guest both on sites and in holes, and an atom that it replaces goes to the perfect crystal. A guest beside a vacancy wasn't tried, and a large one may lie lower there. Nor was it tried on the sites of the TaN or inside that, where it may lie lower. Relaxations ran to 0.015 eV/Å, looser than the program's default, on 4 k-points with a Gaussian smearing of 0.25 eV. Each energy is a single point on 25 k-points, at a smearing of 0.15 eV, with a search for lower electronic states, extrapolated to no smearing. In those the program solves a few k-points and interpolates to the rest, which isn't its default, and the search's trials take a coarser mesh. The other cells' meshes are about as dense. The other methods are such single points on r²SCAN's lowest structures, scaled to their own volume of Ir: PBEsol (480 eV, lengths × 0.9959) and RPBE (480 eV, lengths × 1.011). Neighbours are an element's atoms up to 1.25 times as far as its nearest. A segregation energy is a form's energy less that of the guest's lowest form in the perfect crystal, so a negative one means that the interface binds it. Whether the guest would dissolve or precipitate isn't tested.", "known_errors": "In our tests on 6 cases at interfaces, twice the area moved the lowest segregation energy by 0.04 eV on average (8% of the mean size, and at most 0.11 eV), and the change in the work of separation by 0.07 eV on average (8% of the mean size, and at most 0.18 eV). Harder searches on other potentials found a form over 0.05 eV lower, in the bulk or at the interface, in none of 20 random cases, and on the faces in 4 of 20. None of those tests had a compound wire or SiO2. ", "lab_check": "Too few measurements could be compared to pass or fail our segregation energies at interfaces. Against the only one, a loosely measured enthalpy at Al's interface with Al₂O₃, r²SCAN bound the guest too weakly, by 57% of the measured size.", "clean_interface": {"method": "r²SCAN", "surface_cells_of_wire_and_partner": [16, 13], "angle_between_their_shortest_lattice_vectors_deg": 13.9, "wire_strain_percent": 0, "partner_principal_strains_percent": [2.7, 2.7], "wire_thickness_A": 13.4, "partner_thickness_A": 10.9, "wire_atoms_in_a_full_layer": 16, "wire_atoms_added_at_the_interface": 0, "wires_outer_layers": [{"atoms": 16, "spacing_from_the_partners_first_layer_A": 2.27}], "pairs_across_the_interface": {"Ir-N": {"shortest_A": 3.61}, "Ir-Ta": {"shortest_A": 2.5, "within_3.73_A": {"pairs_per_nm2": 52.7, "mean_A": 3.01}}}, "work_of_separation_J_m2": 6.1, "work_of_parting_one_layer_within_the_wire_J_m2": 3.76, "found_by": "learned potentials' searches over translations and the number of the wire's atoms, with the lowest forms relaxed in r²SCAN. The orientation and termination were chosen, and the interface was kept sharp."}, "in_the_perfect_crystal": [{"form": "interstitial", "r²SCAN": {"nearest_site_of_the_clean_cell_A": 1.92, "guest_to_neighbours_A": {"Ir": [2.05, 2.05, 2.05, 2.05, 2.05, 2.05]}, "guest_Voronoi_volume_A3": 8.6, "largest_move_of_the_host_A": 0.13, "guest_Bader_charge_e": 0.39}}, {"form": "in place of Ir", "r²SCAN": {"site_without_the_guest": {"neighbours": "12 Ir at a mean 2.72 Å", "Voronoi_volume_A3": 14.2}, "guest_off_that_site_A": 1.4, "guest_to_neighbours_A": {"Ir": [2.04, 2.04, 2.04, 2.04, 2.45]}, "guest_Voronoi_volume_A3": 12.5, "largest_move_of_the_host_A": 0.07, "guest_Bader_charge_e": 0.48, "above_the_lowest_eV": 0.61}}], "at_the_interface": [{"form": "interstitial, on the plane", "such_places_per_nm2": 0.98, "r²SCAN": {"nearest_site_of_the_clean_cell_A": 1.98, "guest_to_neighbours_A": {"Ir": [2.04, 2.05, 2.05], "Ta": [2.26, 2.26, 2.26]}, "guest_Voronoi_volume_A3": 10.6, "largest_move_of_the_host_A": 0.1, "guest_Bader_charge_e": -0.44, "segregation_energy_eV": -1.01}}, {"form": "interstitial, 0.2 Å from the plane", "such_places_per_nm2": 2.93, "r²SCAN": {"nearest_site_of_the_clean_cell_A": 1.69, "guest_to_neighbours_A": {"Ir": [1.98, 2.02, 2.06], "Ta": [2.18, 2.27, 2.29]}, "guest_Voronoi_volume_A3": 10.1, "largest_move_of_the_host_A": 0.31, "guest_Bader_charge_e": -0.21, "segregation_energy_eV": -0.75}}, {"form": "interstitial, 2.2 Å from the plane", "such_places_per_nm2": 2.93, "r²SCAN": {"nearest_site_of_the_clean_cell_A": 1.86, "guest_to_neighbours_A": {"Ir": [2.03, 2.04, 2.05, 2.11, 2.12, 2.14]}, "guest_Voronoi_volume_A3": 9.0, "largest_move_of_the_host_A": 0.19, "guest_Bader_charge_e": 0.34, "segregation_energy_eV": -0.56}}, {"form": "interstitial, 0.1 Å from the plane", "such_places_per_nm2": 2.93, "r²SCAN": {"nearest_site_of_the_clean_cell_A": 1.66, "guest_to_neighbours_A": {"Ir": [1.95, 1.99, 2.2], "Ta": [2.19, 2.25, 2.39]}, "guest_Voronoi_volume_A3": 10.0, "largest_move_of_the_host_A": 0.32, "guest_Bader_charge_e": -0.3, "segregation_energy_eV": -0.52}}, {"form": "interstitial, 2.3 Å from the plane", "such_places_per_nm2": 2.93, "r²SCAN": {"nearest_site_of_the_clean_cell_A": 1.92, "guest_to_neighbours_A": {"Ir": [2.05, 2.05, 2.06, 2.07, 2.08, 2.1]}, "guest_Voronoi_volume_A3": 8.8, "largest_move_of_the_host_A": 0.15, "guest_Bader_charge_e": 0.33, "segregation_energy_eV": -0.43}}, {"form": "interstitial, 2.2 Å from the plane", "such_places_per_nm2": 2.93, "r²SCAN": {"nearest_site_of_the_clean_cell_A": 1.88, "guest_to_neighbours_A": {"Ir": [2.02, 2.07, 2.07, 2.08, 2.1, 2.12]}, "guest_Voronoi_volume_A3": 9.0, "largest_move_of_the_host_A": 0.21, "guest_Bader_charge_e": 0.32, "segregation_energy_eV": -0.37}}], "lowest_form": {"segregation_energy_eV": {"r²SCAN": -1.01, "PBEsol": -1.04, "RPBE": -0.9}, "agreement": "The methods agree on the sign. In r²SCAN, PBEsol and RPBE the interface binds the guest. They span 0.14 eV, or 13% of the largest."}, "cohesion": {"method": "The cell is parted between its two materials by 13 Å of vacuum, with a dipole correction, and relaxed. The change in the work of separation is the guest's energy on the faces less that in its lowest form at the interface (Rice and Wang's measure), so a positive one strengthens it and a negative one embrittles it. This is ideal brittle parting, with no plasticity, and it matters only as far as the guest gathers there. r²SCAN relaxed 3 of the potential's forms on the faces. The two materials stay joined at the cell's second interface.", "lab_check": "This sort missed its lab check, of the sign of a guest's effect on adhesion. With the guest in the lowest form that counted on either face, r²SCAN (in some cases r²SCAN+rVV10) had the right sign in 12 of 13 cases where it lowers a measured adhesion, and in 6 of 11 where it raises one (3 of 11 before we found values on oxides' faces unsound, and stopped counting them). With the guest kept on the wire's face those were 9 of 13 and 9 of 11. Most of the measurements are loose, and a bare face can be far more reactive than a real one.", "doubts": ["Some of these results are doubtful; see the notes after them."], "with_the_guest_on_the_face_of_the_wire": {"form": "added, 1.2 Å beyond the outermost plane of the face of Ir", "r²SCAN": {"guest_to_neighbours_A": {"Ir": [2.0, 2.0, 2.0]}, "largest_move_of_the_host_A": 0.12, "guest_Bader_charge_e": 0.49, "change_in_work_function_eV": -0.01, "segregation_energy_eV": -1.37}, "change_in_work_of_separation_eV_per_guest": {"r²SCAN": -0.36, "PBEsol": -0.26, "RPBE": -0.23}, "at_this_coverage": {"r²SCAN": {"J_m2": -0.06, "percent_of_the_clean_work": -0.9}}, "agreement": "The methods agree on the sign. In r²SCAN, PBEsol and RPBE it lowers the work of separation of the interface. They span 0.13 eV, or 36% of the largest."}, "with_the_guest_on_the_face_of_the_other_material": {"form": "added, 1.2 Å beyond the outermost plane of the face of TaN", "r²SCAN": {"guest_to_neighbours_A": {"Ta": [2.18, 2.18, 2.18]}, "largest_move_of_the_host_A": 0.07, "guest_Bader_charge_e": -1.3, "change_in_work_function_eV": 0.05, "segregation_energy_eV": -1.3}, "change_in_work_of_separation_eV_per_guest": {"r²SCAN": -0.29, "PBEsol": 0.04, "RPBE": -0.17}, "at_this_coverage": {"r²SCAN": {"J_m2": -0.05, "percent_of_the_clean_work": -0.7}}, "agreement": "In r²SCAN and RPBE it lowers the work of this parting, which isn't the easiest. In PBEsol the value is within 0.05 eV of zero. They span 0.33 eV, or 114% of the largest."}, "notes_on_the_results": {"doubts": ["In r²SCAN, on the faces, the cell without the guest is magnetic, which may be an artefact.", "The clean Ir parts more easily within itself, so this isn't where the joint would break, and its own atoms may also gain by staying on the other face."]}}, "structure": {"about": "The lowest form at the interface, relaxed in r²SCAN, in Å, from the guest outwards. The interface is normal to z.", "cell": [[10.875, 0.0, 0.0], [-5.437, 9.418, 0.0], [-5.437, 3.139, 24.319]], "atoms": "B 0.00 0.00 0.00; Ir 1.43 0.73 -1.27; Ir -0.08 -1.60 -1.27; Ir -1.35 0.87 -1.27; Ta 1.29 1.40 1.21; Ta -1.86 0.42 1.22; Ta 0.57 -1.82 1.22; N 1.70 -0.47 2.65; N -0.44 1.70 2.65; N -1.25 -1.24 2.65; Ir 0.11 3.12 -1.09; Ir 2.65 -1.65 -1.09; Ir -2.76 -1.47 -1.09; Ta 3.36 -0.88 1.19; Ta -2.44 -2.47 1.19; Ta -0.92 3.36 1.19; Ir 1.36 -0.83 -3.43; Ir 0.04 1.59 -3.43; Ir -1.40 -0.76 -3.43; Ir 2.76 2.99 -0.99; Ir 1.21 -3.89 -0.99; Ir -3.98 0.90 -0.99; Ir 4.14 0.73 -1.05; Ir -1.44 -3.95 -1.05; Ir -2.70 3.23 -1.05; Ta 1.25 1.21 4.07; Ta 0.43 -1.69 4.07; Ta -1.67 0.47 4.07; N 2.52 2.46 2.70; N 0.87 -3.41 2.70; N -3.39 0.96 2.70; Ir 2.77 1.55 -3.40; Ir -0.04 -3.17 -3.40; Ir -2.73 1.62 -3.40; Ta -3.83 2.60 1.23; Ta -4.69 -0.27 1.20; Ta 2.58 -3.93 1.20; Ta 2.11 4.20 1.20; N 0.41 4.59 2.64; N 3.77 -2.65 2.64; N -4.18 -1.94 2.64; Ir 4.06 -0.82 -3.34; Ir -2.74 -3.11 -3.34; Ir -1.32 3.93 -3.34; N 4.60 0.27 2.69; N -2.53 3.85 2.69; N -2.07 -4.12 2.69; Ta 3.35 -0.96 4.07; Ta -0.85 3.38 4.07; Ta -2.50 -2.42 4.07; Ir 1.39 3.94 -3.37; Ir 2.72 -3.17 -3.37; Ir -4.11 -0.77 -3.37; Ir 0.00 0.00 -5.61; Ir 5.40 -1.59 -1.05; N 1.67 -0.48 5.50; N -0.43 1.68 5.50; N -1.25 -1.21 5.50; Ir 4.11 -3.94 -1.05; Ta 2.09 4.11 4.07; Ta 2.52 -3.86 4.07; Ta -4.61 -0.25 4.07; Ta -3.77 2.65 4.08; Ir 2.72 -0.01 -5.58; Ir -1.36 2.36 -5.58; Ir -1.36 -2.35 -5.58; Ir 1.38 2.36 -5.59; Ir 1.35 -2.38 -5.59; Ir -2.74 0.02 -5.59; Ir -5.44 3.14 -0.92; Ta 5.44 -3.14 1.19; N 2.49 2.42 5.50; N 0.85 -3.37 5.50; N -3.34 0.95 5.50; Ir -5.43 1.57 -3.32; Ir -4.08 3.93 -3.32; N -5.44 3.14 2.71; Ta -6.71 2.01 1.23; Ir 5.44 -3.14 -3.36; Ta 1.24 1.21 6.94; Ta 0.43 -1.69 6.94; Ta -1.68 0.47 6.94; N 0.41 4.59 5.50; N 3.77 -2.65 5.50; N -4.18 -1.94 5.50; N -2.51 3.86 5.50; Ir 4.07 -2.36 -5.56; Ir 4.09 2.36 -5.57; Ir 0.00 -4.73 -5.57; Ir -4.09 2.36 -5.57; Ta 5.44 -3.14 4.06; Ta -5.78 4.80 1.23; Ta 3.35 -0.95 6.93; Ta -0.85 3.38 6.93; Ta -2.50 -2.42 6.93; Ir 5.42 0.02 -5.56; Ir 2.71 -4.73 -5.56; Ir 6.80 -3.89 -1.05; Ir 1.36 0.80 -7.80; Ir -1.37 0.78 -7.80; Ir 0.01 -1.58 -7.80; Ta -6.70 1.94 4.08; Ta -3.77 2.65 6.92; Ta -4.60 -0.25 6.93; N -5.44 3.14 5.50; N -6.28 0.24 5.50; Ir -0.02 3.13 -7.78; Ir 2.72 -1.55 -7.78; Ir -2.71 -1.59 -7.78; Ir -6.80 3.92 -3.32; N 1.68 -0.44 8.36; N -0.46 1.68 8.36; N -1.22 -1.24 8.36; Ta -5.85 4.83 4.08; Ir -4.08 0.78 -7.79; Ir 1.36 -3.93 -7.79; Ir 2.72 3.14 -7.79; Ir 4.08 0.81 -7.79; Ir -1.34 -3.94 -7.79; Ir -2.74 3.13 -7.80; N 2.51 2.45 8.32; N 0.87 -3.40 8.32; N -3.37 0.94 8.32; Ir 6.79 -2.35 -5.56; Ir 5.45 -4.71 -5.56; Ta 5.44 -3.14 6.93; Ta -2.92 5.56 6.93; N -2.54 3.85 8.32; N 0.40 4.59 8.35; N 3.77 -2.64 8.35; N -4.18 -1.95 8.35; Ir 4.07 -3.93 -7.75; Ir 5.44 -1.56 -7.75; Ta -6.70 1.94 6.92; Ta 1.23 1.35 9.81; Ta -1.78 0.39 9.81; Ta 0.56 -1.74 9.81; Ir -5.44 3.14 -7.80; Ir -0.03 1.56 -10.01; Ir 1.36 -0.75 -10.01; Ir -1.33 -0.81 -10.01; Ta -5.85 4.83 6.92; Ta -0.94 3.34 9.80; Ta 3.36 -0.85 9.80; Ta -2.42 -2.49 9.80; N -5.44 3.14 8.30; N -6.27 0.27 8.32; Ir 2.69 1.59 -10.01; Ir -2.72 1.53 -10.01; Ir 0.03 -3.12 -10.01; N -7.53 5.31 5.50; Ir 2.73 -3.09 -9.98; Ir 4.09 -0.73 -9.97; Ta -3.83 2.60 9.78; Ta -4.67 -0.25 9.80; Ir 8.18 -4.70 -5.56; Ir 6.80 -3.93 -7.75; Ir 1.35 -5.48 -10.02; Ir 5.46 1.57 -10.02; Ta -2.88 5.50 9.80; Ta 5.44 -3.14 9.79; Ir 5.44 -3.14 -9.91; Ta -8.79 4.11 6.93; Ta -6.71 2.02 9.78; Ir 4.02 -5.51 -9.97; Ir 6.84 -0.83 -9.98; Ta -5.77 4.80 9.78; N -7.50 5.29 8.32; Ir 0.11 3.14 12.08; Ir 2.66 -1.67 12.08; Ir -2.78 -1.47 12.08; Ir -3.94 0.89 12.00; Ir -2.67 3.26 12.02; Ir 4.17 -2.28 -12.11; Ir 6.74 -5.51 -9.98; Ir -1.31 5.50 12.02; Ir 8.19 -3.18 -9.97; Ir -5.45 -1.62 12.02; Ir -5.44 3.14 11.94; Ir -6.71 0.68 12.02; Ta -8.76 4.17 9.80; Ir -4.24 5.56 12.00; Ir 5.33 -4.67 -12.11; Ir 6.81 -2.47 -12.11; Ir -8.13 2.96 12.00; Ir 9.50 -5.51 -10.02; Ir -6.93 5.47 12.02; Ir -9.55 5.53 12.02"}, "run_times": ["relaxations with the learned potential PET-MAD, which propose the guest's sites, 3 runs (108 to 187 atoms): 107 to 331 s each on 16 vCPUs (AMD EPYC, Intel Xeon).", "r²SCAN relaxation, 3 runs (108 to 109 atoms): 135 to 345 s each on 8 vCPUs (AMD EPYC).", "r²SCAN single point, with a search for lower electronic states, in the DFT code, 3 runs (108 to 109 atoms): 302 to 504 s each on 16 vCPUs (AMD EPYC).", "PBEsol stresses of the perfect crystal, for its lattice, in the DFT code (1 atoms): 5 s on 16 vCPUs (AMD EPYC).", "PBEsol single point, with a search for lower electronic states, in the DFT code (109 atoms): 189 s on 16 vCPUs (AMD EPYC).", "PBEsol single point, with a search for lower electronic states, in the DFT code, 6 runs (108 to 188 atoms): 21 to 65 s each on one H200.", "RPBE stresses of the perfect crystal, for its lattice, in the DFT code (1 atoms): 5 s on 16 vCPUs (AMD EPYC).", "RPBE single point, with a search for lower electronic states, in the DFT code (109 atoms): 202 s on 16 vCPUs (AMD EPYC).", "RPBE single point, with a search for lower electronic states, in the DFT code, 6 runs (108 to 188 atoms): 22 to 76 s each on one H200.", "r²SCAN relaxation, 10 runs (187 to 188 atoms): 352 to 675 s each on 16 vCPUs (AMD EPYC, Intel Xeon).", "r²SCAN single point, with a search for lower electronic states, in the DFT code (187 atoms): 1,683 s on 32 vCPUs (AMD EPYC).", "r²SCAN single point, with a search for lower electronic states, in the DFT code, 9 runs (187 to 188 atoms): 93 to 335 s each on one H200.", "r²SCAN relaxation, 5 runs (187 to 188 atoms): 48 to 69 s each on one H200."]}